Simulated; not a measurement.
{"formula": "RuZn8", "space_group": "I4/mmm", "property": "orbital make-up of the electronic states", "method": {"name": "r²SCAN, with Löwdin's projections of the states", "program": "our DFT code", "known_error": "In our tests on 61 crystals, our DFT code and VASP agreed within 0.05 eV on a centre and 1 point on a share nine times in ten, but another choice of orbitals often changes a share by 10 to 60% of itself, and typically moves a centre by 0.1 eV, or by 0.3 for an early metal's d and 0.7 for a metal's p."}, "notes": ["Our DFT code projects the states on free atoms' orbitals, made orthogonal by Löwdin's method, and our own script averages over energy, so counts and shares are approximate.", "A shell's centre is the mean energy of the middle 80% of its filled states, over all its element's atoms, and its marks are the means around their 10% and 90% points. Its count includes its share of the bonds, so a formally empty shell has one too.", "In our tests against measurement (in arXiv:1505.05245 and arXiv:2007.11150), r²SCAN put the d states of Zn and Cd 1.6 to 3.2 eV too high.", "Energies are from the Fermi level, and states are counted down to −12 eV, or −17 for Zn 3d. A shell may have gaps between its marks, so its centre is a mean and needn't be a level. Weight in a distant band can pull a mark far out, and the centre too.", "Densities of states are of both spins, and are converged to about 5%, except beside narrow peaks and in dips. Those at the Fermi level are averaged over about 0.1 eV, so beside a steep edge they take in its tail."], "caution": "Some of these results are doubtful; see the notes after them.", "structure": {"cell": {"a": 8.309, "c": 3.592}, "sites": [["Ru", "2a", 0, 0, 0], ["Zn", "8h", 0.3343, 0.3343, 0], ["Zn", "8i", 0.3322, 0, 0]], "relaxed_in": "r²SCAN", "starting_structure": "a calculated one from the Alexandria database"}, "values": {"filled_shells": {"Ru 4d": {"electrons_per_atom": 8.1, "centre_eV": -2.07, "lower_mark_eV": -4.9, "upper_mark_eV": -0.6}, "Zn 3d": {"electrons_per_atom": 10.0, "centre_eV": -7.85, "lower_mark_eV": -8.6, "upper_mark_eV": -7.3}}, "states_at_the_fermi_level_per_eV_per_atom": 0.31, "mean_states_per_eV_per_atom_in_ranges_from_the_fermi_level": {"−1.5 to 0 eV": 0.42, "−0.3 to 0 eV": 0.33, "0 to 0.3 eV": 0.34, "0 to 1.5 eV": 0.28}, "shares_at_the_fermi_level_percent": {"Ru 4d": 34, "Zn 3d": 2, "the rest": 64}, "states_at_the_fermi_level_per_eV_per_atom_of_its_element": {"Ru 4d": 0.93, "Zn 3d": 0.008}}, "ground_state": {"method": "r²SCAN", "program": "our DFT code", "energy_above_hull_meV_per_atom": 98, "magnetic_order": "antiferromagnetic", "kind_of_order_is_decided_in_this_method": false}, "notes_on_the_results": {"notes": ["Within 1.5 eV of the Fermi level the density of states, per eV and atom and averaged over about 0.1 eV, is highest (0.58) at −0.80 eV. It stays above half of that from −1.38 to +0.33 eV. Within 1.5 eV of the Fermi level it is lowest (0.18) at +1.10 eV.", "The rest of the states lies in shells that aren't named, such as most elements' outer s, or in no orbital, as between the atoms. At the Fermi level it is so large that the named shells are a poor description. Most metals' empty p shells aren't projected on, so their neighbours' counts and shares take in part of that weight.", "The remaining notes are on the crystal's structure and ground state.", "The magnetic order is undecided, since the lowest states are too close to rank with confidence. DFT often gives a metal weak moments that the real one lacks, so this one's may not be real.", "The ground state leaves out spin–orbit coupling, which is strong on Ru, and can change or remove the moments, and with them the order and any gap."]}, "run_times": {"this_property": ["Our DFT code, r²SCAN single point with density of states (18 atoms, 250 k-points, 1,152-point k-mesh for the density of states, spin-polarised): 4.2 min on 16 vCPUs (Intel Xeon)."]}}